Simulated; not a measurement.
{"formula": "SnSO4", "space_group": "P2_1/c", "property": "Bader charges", "method": {"name": "r²SCAN, with Bader's analysis of the density", "program": "our DFT code", "known_error": "In our tests on over 100 crystals, our DFT code's and VASP's mean charges of an element differed by 0.01 e in the median, and by about 0.3 e at most, in perchlorates, where our DFT code's match a calculation with all the electrons."}, "notes": ["A Bader charge is not an oxidation state: in a salt it's usually smaller, and in an alloy it also counts how the atoms share the space.", "Our own script averages the atoms' charges, and gives any maximum of the density on a bond between two like atoms of a non-metal or metalloid to those atoms.", "The values leave out spin–orbit coupling.", "The remaining notes are on the crystal's structure and ground state.", "A crystal with this formula and space group has been made, but this one began from another, predicted structure, and needn't have the same arrangement of atoms.", "The gap in r²SCAN is typically 20 to 30% too narrow, by our tests."], "values": {"mean_charges_e": {"Sn": 1.58, "S": 4.07, "O": -1.41}, "mean_basin_volumes_Å3": {"Sn": 23.4, "S": 3.5, "O": 15.8}}, "structure": {"cell": {"a": 5.233, "b": 7.53, "c": 9.234, "beta": 92.73}, "sites": [["Sn", "4e", 0.2161, 0.2516, 0.1914], ["S", "4e", 0.255, 0.6875, 0.5935], ["O", "4e", 0.0397, 0.6932, 0.1312], ["O", "4e", 0.2179, 0.6281, 0.4433], ["O", "4e", 0.2588, 0.5366, 0.6992], ["O", "4e", 0.5005, 0.2151, 0.3854]], "relaxed_in": "r²SCAN", "starting_structure": "a calculated one from the Alexandria database"}, "ground_state": {"method": "r²SCAN", "program": "our DFT code", "energy_above_hull_meV_per_atom": 45, "magnetic_order": "none"}, "run_times": {"this_property": ["Our DFT code, r²SCAN single point with Bader charges (24 atoms, 112 k-points): 18 s on 16 vCPUs (AMD EPYC)."]}}